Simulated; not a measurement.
{"formula": "C4H6AgF6N2Sb", "space_group": "P2_1/c", "property": "Mössbauer parameters", "of": {"nucleus": "121Sb"}, "method": {"name": "r²SCAN+rVV10", "program": "dft", "known_error": "In our tests its isomer shifts missed 16 measured ones by 0.5 mm/s on average, and its quadrupole couplings missed 83 measured ones of various elements, three of them Sb's, by 10% in the median."}, "notes": ["The parameters are for atoms at rest. Velocities are for the γ ray of 37.13 keV. The coupling is eQVzz, for the ground level's tabulated quadrupole moment Q of −543 mb (Stone, IAEA, INDC(NDS)-0833, 2021).", "The isomer shift is against InSb, from the density at the nucleus by a straight line that is fitted to the measured shifts of 16 sites. In our tests that line put InSb itself at +0.47 mm/s, and not at zero. How well it ranks similar crystals hasn't been tested.", "Spin–orbit coupling is left out, which can move the gradients at and beside Sb. In our tests it moved some heavy elements' by next to nothing, and Bi's in Bi₂Se₃ by over half.", "The remaining notes are on the crystal's structure and ground state.", "r²SCAN+rVV10 puts Cu's and Ag's filled d levels too high, so such a compound's gap is typically 0.6 to 1.1 eV too narrow, and can close."], "structure": {"cell": {"a": 7.732, "b": 8.599, "c": 8.9, "beta": 125.74}, "sites": [["Ag", "2a", 0, 0, 0], ["Sb", "2c", 0, 0, 0.5], ["C", "4e", 0.4016, 0.1736, 0.064], ["C", "4e", 0.4529, 0.7275, 0.9418], ["N", "4e", 0.2844, 0.0951, 0.0686], ["H", "4e", 0.316, 0.7054, 0.4111], ["H", "4e", 0.3987, 0.6348, 0.8398], ["H", "4e", 0.465, 0.1779, 0.4196], ["F", "4e", 0.0754, 0.0609, 0.3399], ["F", "4e", 0.1203, 0.6993, 0.026], ["F", "4e", 0.2686, 0.0695, 0.7052]], "relaxed_in": "r²SCAN+rVV10", "starting_structure": "a measured one from the Crystallography Open Database"}, "values": {"sites": {"Sb": {"isomer_shift_mm_per_s": 9.8, "quadrupole_coupling_mm_per_s": 0.83, "Vzz_1e21_V_per_m2": -1.88, "asymmetry": 0.16, "Vzz_axis": "at 13° to its shortest bond (to F)"}}}, "ground_state": {"method": "r²SCAN+rVV10", "program": "dft", "energy_above_hull_meV_per_atom": 222, "magnetic_order": "none"}, "notes_on_the_results": {"notes": ["By Löwdin's projections, Sb's valence shell holds 0.88 s and 1.46 p electrons, of which the p orbital along the axis of Vzz holds 0.49 electrons, and the two across it 0.49 each on average. These counts move charge from anions to cations, so they compare only between sites with like neighbours, and to about 0.03 electron. In our tests an imbalance of under 0.2 electron followed the gradient poorly. In a few test crystals an s electron was worth about −19 mm/s of shift, and a p electron +1.", "The remaining notes are on the crystal's structure and ground state.", "Its volume ends 7% smaller than in the measured structure from which it began. The calculation leaves out thermal and zero-point expansion."]}, "run_times": {"this_property": ["r²SCAN+rVV10 single point with electric field gradients (40 atoms, 90 k-points): 12 s on 16 vCPUs (AMD EPYC).", "r²SCAN+rVV10 single point (40 atoms, 90 k-points): 14 s on 16 vCPUs (AMD EPYC).", "Together these used 6.9 vCPU-minutes."]}}